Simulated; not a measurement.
{"formula": "Sc5NiAl4", "space_group": "P4/mmm", "property": "orbital make-up of the electronic states", "method": {"name": "r²SCAN, with Löwdin's projections of the states", "program": "our DFT code", "known_error": "In our tests on 61 crystals, our DFT code and VASP agreed within 0.05 eV on a centre and 1 point on a share nine times in ten, but another choice of orbitals often changes a share by 10 to 60% of itself, and typically moves a centre by 0.1 eV, or by 0.3 for an early metal's d and 0.7 for a metal's p."}, "notes": ["Our DFT code projects the states on free atoms' orbitals, made orthogonal by Löwdin's method, and our own script averages over energy, so counts and shares are approximate.", "A shell's centre is the mean energy of the middle 80% of its filled states, over all its element's atoms, and its marks are the means around their 10% and 90% points. Its count includes its share of the bonds, so a formally empty shell has one too.", "Energies are from the Fermi level, and states are counted down to −12 eV, or −17 for Sc 3d and Al 3p. A shell may have gaps between its marks, so its centre is a mean and needn't be a level. Weight in a distant band can pull a mark far out, and the centre too.", "Densities of states are of both spins, and are converged to about 5%, except beside narrow peaks and in dips. Those at the Fermi level are averaged over about 0.1 eV, so beside a steep edge they take in its tail.", "The rest of the states lies in shells that aren't named, such as most elements' outer s, or in no orbital, as between the atoms. Most metals' empty p shells aren't projected on, so their neighbours' counts and shares take in part of that weight.", "The d shell of Sc is wide enough to take in part of the neighbours' states, so its weight in the filled states and at the Fermi level can be too high."], "values": {"filled_shells": {"Sc 3d": {"electrons_per_atom": 2.0, "centre_eV": -1.92, "lower_mark_eV": -4.6, "upper_mark_eV": -0.4}, "Ni 3d": {"electrons_per_atom": 8.8, "centre_eV": -2.08, "lower_mark_eV": -2.7, "upper_mark_eV": -1.2}, "Al 3p": {"electrons_per_atom": 2.4, "centre_eV": -2.68, "lower_mark_eV": -5.8, "upper_mark_eV": -0.9}}, "states_at_the_fermi_level_per_eV_per_atom": 0.41, "mean_states_per_eV_per_atom_in_ranges_from_the_fermi_level": {"−1.5 to 0 eV": 0.53, "−0.3 to 0 eV": 0.44, "0 to 0.3 eV": 0.41, "0 to 1.5 eV": 0.98}, "shares_at_the_fermi_level_percent": {"Sc 3d": 62, "Al 3p": 13, "Ni 3d": 11, "the rest": 13}, "states_at_the_fermi_level_per_eV_per_atom_of_its_element": {"Sc 3d": 0.51, "Ni 3d": 0.46, "Al 3p": 0.14}}, "structure": {"cell": {"a": 3.301, "c": 16.945}, "sites": [["Sc", "1a", 0, 0, 0], ["Sc", "2g", 0, 0, 0.2063], ["Sc", "2g", 0, 0, 0.4128], ["Ni", "1d", 0.5, 0.5, 0.5], ["Al", "2h", 0.5, 0.5, 0.1031], ["Al", "2h", 0.5, 0.5, 0.3093]], "relaxed_in": "r²SCAN", "starting_structure": "a calculated one from the Alexandria database"}, "ground_state": {"method": "r²SCAN", "program": "our DFT code", "energy_above_hull_meV_per_atom": 46, "magnetic_order": "none"}, "notes_on_the_results": {"notes": ["Within 1.5 eV of the Fermi level the density of states, per eV and atom and averaged over about 0.1 eV, is highest (1.30) at +1.05 eV. Within 1.5 eV of the Fermi level it is lowest (0.37) at +0.10 eV."]}, "run_times": {"this_property": ["Our DFT code, r²SCAN single point with density of states (10 atoms, 363 k-points, 1,600-point k-mesh for the density of states): 16 s on 16 vCPUs (AMD EPYC)."]}}